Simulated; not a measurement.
{"formula": "Ta6VMo5", "space_group": "Immm", "property": "plasma frequency and Fermi velocity", "method": {"name": "r²SCAN", "program": "The DFT code and BoltzTraP2 26.3.1", "known_error": "In our tests on 28 metals, its plasma frequencies missed the measured ones by 13% in the median and were mostly too high, most of all in the magnets Fe and FeSn, at 1.7 and 2.6 times the measured."}, "notes": ["BoltzTraP2 interpolated the bands from 9462 irreducible k-points. The sums over the Fermi surface are at 300 K, without spin–orbit coupling. The plasma frequency is Drude's, unscreened. All electrons are taken to have one mean free path λ, which isn't calculated. Correlations that make electrons heavier are left out.", "These are the figures of the magnetic order that is given, and can change much with that order.", "The remaining notes are on the crystal's structure and ground state.", "r²SCAN can give a metal moments that are too large, or that the real one lacks, and can choose the wrong order."], "values": {"plasma_frequency_eV": 5.24, "rms_fermi_velocity_1e5_m_per_s": 5.37, "resistivity_times_mean_free_path_1e-16_ohm_m2": 10.5, "lowest_plasma_frequency_eV": 5.09, "highest_plasma_frequency_eV": 5.44, "resistivity_times_mean_free_path_along_best_axis_1e-16_ohm_m2": 9.68, "resistivity_times_mean_free_path_along_worst_axis_1e-16_ohm_m2": 11.3}, "structure": {"cell": {"a": 4.544, "b": 6.425, "c": 13.633}, "sites": [["Ta", "4g", 0, 0.2525, 0], ["Ta", "8l", 0, 0.2489, 0.3326], ["V", "2b", 0, 0.5, 0.5], ["Mo", "2c", 0.5, 0.5, 0], ["Mo", "4i", 0, 0, 0.1634], ["Mo", "4j", 0.5, 0, 0.3327]], "relaxed_in": "r²SCAN", "starting_structure": "a calculated one from the Alexandria database"}, "ground_state": {"method": "r²SCAN", "program": "dft", "energy_above_hull_meV_per_atom": 14, "magnetic_order": "antiferromagnetic"}, "notes_on_the_results": {"notes": ["The plasma frequency is 5.44 eV along b, 5.19 along c and 5.09 along a, with a root mean square of 5.24. On their own k-mesh, these sums have 0.60 states per eV and atom at the Fermi level.", "The resistivity times λ is 9.68 × 10⁻¹⁶ Ω m² along b, 10.7 along c and 11.3 along a, with a harmonic mean of 10.5."]}, "run_times": {"this_property": ["r²SCAN single point with band energies, 61 runs (24 atoms, 288 k-points, spin-polarised): from 80 s (bands at 64 k-points) to 3.9 min (bands at 305 k-points) on 16 vCPUs (AMD EPYC), summing to 2.8 h.", "BoltzTraP2, band interpolation and Boltzmann transport, 4 runs (24 atoms): from 7 s (42 bands, 64 irreducible k-points) to 21 s (42 bands, 1,233 irreducible k-points) on 4 vCPUs (Intel Xeon), summing to 46 s.", "BoltzTraP2, band interpolation and Boltzmann transport, 2 runs (24 atoms): 92 s (38 bands, 3,312 irreducible k-points) and 5.3 min (42 bands, 9,462 irreducible k-points) on 32 vCPUs (AMD EPYC).", "Together these used 49 vCPU-hours."]}}